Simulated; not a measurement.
{"formula": "Ce4ThO10", "space_group": "I4/m", "property": "band gap under pressure", "method": {"name": "r²SCAN, from cells of slightly less and more volume with the shape and atoms relaxed, at 0 K", "program": "dft", "known_error": "In our tests of r²SCAN on nine mostly stiff crystals without moments, the gap's dE/d ln V was on average 1.0 eV from the measured one and its dE/dP 7 meV per GPa, though a soft crystal's error per GPa can be many times that."}, "notes": ["The slopes leave out spin–orbit coupling, which can change them.", "The remaining notes are on the crystal's structure and ground state.", "The gap in r²SCAN is typically 20 to 30% too narrow, by our tests.", "With spin–orbit coupling a gap in r²SCAN is usually too narrow, so it needn't be nearer the real one than the gap without."], "structure": {"cell": {"a": 8.652, "c": 5.472}, "sites": [["Ce", "8h", 0.1987, 0.4005, 0], ["Th", "2a", 0, 0, 0], ["O", "4d", 0, 0.5, 0.25], ["O", "16i", 0.1004, 0.2027, 0.2527]], "relaxed_in": "r²SCAN", "starting_structure": "a calculated one from the Alexandria database"}, "values": {"gap_slope_with_pressure_meV_per_GPa": 17.8, "gap_slope_with_log_volume_eV": -3.42, "least_direct_gap_slope_with_log_volume_eV": -3.45, "hydrostatic_bulk_modulus_GPa": 192}, "ground_state": {"method": "r²SCAN", "program": "dft", "energy_above_hull_meV_per_atom": 5, "band_gap_eV": 2.19, "band_gap_with_spin_orbit_eV": 2.07, "magnetic_order": "none"}, "notes_on_the_results": {"notes": ["With 2% less and more volume (steps of 0.02 in ln V), and the shape and atoms relaxed, the pressure changes by +4.02 and −3.68 GPa, which is a bulk modulus of 192 GPa. Each 1% of volume changes a by 0.33% and c by 0.33%.", "The r²SCAN gap changes by +69 meV when squeezed and by −68 meV when stretched, so dE/d ln V is −3.42 eV and dE/dP is 17.8 meV per GPa.", "The least direct gap changes by +69 meV when squeezed and by −69 meV when stretched, so its dE/d ln V is −3.45 eV and its dE/dP is 17.9 meV per GPa."]}, "run_times": {"this_property": ["r²SCAN relaxation in a fixed cell, 5 runs (15 atoms, 180 k-points): from 9 s to 19 s (both of those: 1 step) on 16 vCPUs (Intel Xeon), summing to 65 s.", "r²SCAN single point with band energies, 3 runs (15 atoms, 45 k-points, bands at 30 k-points): 14 to 19 s each on 4 vCPUs (Intel Xeon), summing to 51 s.", "Together these used 21 vCPU-minutes."]}}